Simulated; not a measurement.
{"molecule": "Mo(NtBu)2H", "what": "How bis(tert-butylimido)hydridomolybdenum ionises, takes up an electron and breaks into ions, in the gas", "formula": "C8H19MoN2", "ligands": {"NtBu": "tert-butylimido"}, "about": "Each species is calculated as one molecule in vacuum, in its lowest form found. Molecules are chosen to fill series, and some have never been made.", "series": ["The ions of Mo(NtBu)2X, in the gas", "The ions of Mo(NtBu)ₙH, in the gas", "The ions of Mo(NtBu)2Hₙ, in the gas", "Ions by the loss of NtBu from Mo(NtBu)2X, in the gas", "Ions by the loss of NtBu from Mo(NtBu)2Hₙ, in the gas", "Ions by the loss of X from Mo(NtBu)2X, in the gas", "Ions by the loss of H from Mo(NtBu)ₙH, in the gas"], "method": {"program": "PySCF 2.15.1, with density fitting. Our own code converges most of its orbitals, by direct minimisation, moves the atoms, and does some of its sums in a faster order.", "structures": "Relaxed in ωB97X-D3(BJ) and def2-TZVP (def2-SVP on C and H past 12 atoms), with core potentials beyond Kr, and with diffuse s and p functions for an anion. Differences of its forces gave the harmonic vibrations. Hirshfeld's charges and spins rest on spherical, spin-restricted Hartree–Fock atoms in their ground configurations, with fractional fillings.", "search": "A neutral's shapes, conformers and spins were searched with the learned potential OrbMol-v2, and then with DFT. Each ion was relaxed in its likely spins, first in def2-SVP, from the neutral's structure, from forms that the potential proposed and, with up to 8 atoms, from stretched and bent ones. It's the lowest form that any start reached, even if its bonds changed. Other isomers weren't searched for, and may lie lower.", "energies": "Differences of single points on those structures, with all electrons and scalar relativity (X2C), in x2c-TZVPPall with diffuse s, p and d functions (on H, x2c-TZVPall with a diffuse s). Each electronic state is the lowest found in ωB97X-D3(BJ), and the other methods start from it. Open shells are unrestricted, and so is a singlet where that was found to lower it. The main method is ωB97M-V, whose VV10 term is added after convergence, and B2GP-PLYP is a double hybrid. Each species has the spin that is lowest in ωB97M-V, unless all three other functionals put another lower. PBE0, and r²SCAN more so, tend to spread a hole or an extra electron too widely, which makes such ions too stable. An anion counts only if it holds its electron, in ωB97M-V and at its own structure, since the energy of one that doesn't depends on the basis.", "shared_terms": "Every method's value includes the same spin–orbit shift, from two-component X2C with Boettger's screening, in a split-valence basis, with 30% exact and 70% non-collinear Slater exchange, whose spin part is scaled where a transition metal's spin would otherwise change. In tests that scaling itself lowered a state by up to 0.14 eV (2% of an ionisation energy), and which states had it isn't recorded. The shift can also miss much of a degenerate level's lowering, which matters most in small radicals of heavy metals. Adiabatic values and thresholds are for 0 K, with the same unscaled zero-point energies. Vertical ones have none. An affinity is positive where the anion lies below the neutral.", "neutrals_whose_search_was_refined_in_PBE0-D3(BJ)_in_dft": ["Mo(NtBu)2H", "Mo(NtBu)2"]}, "checks_against_measurements": ["On 24 measured vertical ionisation energies of transition metals' compounds (d⁰ and d¹⁰ halides and oxides, metallocenes and two carbonyls), ωB97M-V is off by a mean of 0.22 eV (2.3%), which passes the limit of 5% that was set beforehand, as do its trends. It had no case like this one, so this counts as unchecked.", "On 23 measured adiabatic ionisation energies of transition metals' compounds (small oxides, carbonyls, Cp compounds and three monofluorides), ωB97M-V is off by a mean of 0.22 eV (2.9%), which passes the limit of 5% that was set beforehand, as do its trends. It had no case like this one, so this counts as unchecked.", "On 36 measured adiabatic electron affinities of transition metals' compounds (mostly oxides and carbonyls, with only two halides), ωB97M-V is off by a mean of 0.20 eV (9.8%), which passes the limit of 12% that was set beforehand, as do its trends. It had no case like this one, so this counts as unchecked.", "On 14 measured vertical detachment energies (two thirds of them of metal halides' closed-shell anions), ωB97M-V is off by a mean of 0.13 eV (2.7%), but that is too few to judge. It gave no value for 1 more. Its mean signed error is -2.0%, and its largest is 0.22 eV. Its differences between related molecules are 17% off, and 5 of the 5 that are clearly not zero have the right sign. The other methods' mean errors are PBE0-D3(BJ) 11.1% on 14, r²SCAN-D4 15.0% on 14, B2GP-PLYP-D3(BJ) 5.4% on 14, CCSD(T) 1.2% on 14.", "On 16 measured thresholds of dissociative ionisation (of halomethanes, three hydrides and three carbonyls), ωB97M-V is off by a mean of 0.25 eV (2.1%), which passes the limit of 3% that was set beforehand, as do its trends. It had no case like this one, so this counts as unchecked.", "Vertical affinities and the other thresholds have no check of their own."], "check_of_the_search": "120 of these molecules, of up to 25 atoms, were drawn at random and calculated again from other starts, with twice the search. Of 63 main-group ones, 59 kept their ionisation energies and adiabatic affinity within 0.05 eV (about 0.5% of an ionisation energy), and in 1 a value changed by over 0.2 eV or only one search found the ion. Of 57 with a transition metal, 54 kept their ionisation energies and adiabatic affinity within 0.05 eV (about 0.5% of an ionisation energy), and in none a value changed by over 0.2 eV or only one search found the ion.", "check_in_a_second_code": "Psi4 1.11 repeated ωB97M-V's single points for 56 small molecules drawn at random, from its own first guess and with no search for the electronic state. Of 99 adiabatic ionisation energies and affinities, 88 agree within 0.02 eV (about 0.2% of an ionisation energy, or 1% of an affinity), and 9 differ by over 0.1 eV. In 8 of those Psi4's total energies are the higher, as they would be if it stopped in a higher state. The median difference is 0.3 meV. ", "doubts": ["Some of these results are doubtful; see the notes after them."], "ionisation": {"vertical_ionisation_energy": {"eV": {"ωB97M-V": 7.08, "PBE0-D3(BJ)": 6.96, "r²SCAN-D4": 6.89, "B2GP-PLYP-D3(BJ)": 6.6}, "agreement": "They agree on its sign, and span 0.48 eV (7% of ωB97M-V's).", "of_which_eV": {"spin–orbit": 0.0}}, "adiabatic_ionisation_energy": {"eV": {"ωB97M-V": 6.64, "PBE0-D3(BJ)": 6.49, "r²SCAN-D4": 6.48, "B2GP-PLYP-D3(BJ)": 6.18}, "agreement": "They agree on its sign, and span 0.46 eV (7% of ωB97M-V's).", "of_which_eV": {"zero-point": 0.06, "spin–orbit": 0.0}}, "the_ion's_relaxation_from_the_neutral's_structure_in_ωB97M-V_eV": -0.5, "the_orbital_that_is_emptied_in_ωB97M-V": {"percent_on": {"Mo 4d": 60, "N 2p": 18, "Mo 5s": 12, "beyond the free atoms' filled and partly filled shells": 5}, "rms_radius_Å": 1.6, "without_that_electron_it_is_a": "singlet"}}, "attachment": {"vertical_electron_affinity": {"eV": {"ωB97M-V": 0.89, "PBE0-D3(BJ)": 0.75, "r²SCAN-D4": 0.75, "B2GP-PLYP-D3(BJ)": 0.62}, "agreement": "They agree on its sign, and span 0.27 eV (30% of ωB97M-V's)."}, "adiabatic_electron_affinity": {"eV": {"ωB97M-V": 1.4, "PBE0-D3(BJ)": 1.28, "r²SCAN-D4": 1.22, "B2GP-PLYP-D3(BJ)": 1.01}, "agreement": "They agree on its sign, and span 0.39 eV (28% of ωB97M-V's).", "of_which_eV": {"zero-point": 0.11, "spin–orbit": 0.0}}, "anion's_vertical_detachment_energy": {"eV": {"ωB97M-V": 1.93, "PBE0-D3(BJ)": 1.82, "r²SCAN-D4": 1.73, "B2GP-PLYP-D3(BJ)": 2.32}, "agreement": "They agree on its sign, and span 0.59 eV (31% of ωB97M-V's).", "of_which_eV": {"spin–orbit": 0.0}}, "the_ion's_relaxation_from_the_neutral's_structure_in_ωB97M-V_eV": -0.4, "the_extra_electron's_orbital_in_the_relaxed_anion_in_ωB97M-V": {"percent_on": {"Mo 4d": 60, "N 2p": 31, "beyond the free atoms' filled and partly filled shells": 6}, "rms_radius_Å": 1.7, "without_that_electron_it_is_a": "doublet"}}, "breaking": {"a_threshold_is": "The least energy that an electron has to bring, for two parts at rest in their lowest forms. An ion can appear later than that, since no barrier or rate of breaking is calculated, and attachment happens only at the molecule's resonances, which aren't calculated either. A negative threshold means that the step gives out energy. To break a bond into neutrals or an ion pair, an electron usually has to excite the molecule first, which can take several eV more than the energy given. Only the breaks that are listed were calculated, and another, such as one within a ligand or the loss of H2 or HX, may need less.", "breaks": [{"parts": [{"species": "Mo(NtBu)H", "name": "(tert-butylimido)hydridomolybdenum", "spins": {"Mo(NtBu)H": "quartet", "Mo(NtBu)H⁺": "triplet", "Mo(NtBu)H⁻": "triplet"}, "in_ωB97M-V_eV": {"adiabatic ionisation energy": 6.51, "adiabatic electron affinity": 0.91}}, {"species": "NtBu", "name": "tert-butylnitrene", "spins": {"NtBu": "triplet", "NtBu⁺": "doublet", "NtBu⁻": "doublet"}, "in_ωB97M-V_eV": {"adiabatic ionisation energy, to NtBu⁺ (rearranged)": 6.0, "adiabatic electron affinity": 0.28}, "notes": ["NtBu⁺ has 1 stretched or broken C–C bond (2.60 Å) and 1 new C–N contact at a bonding distance (1.42 Å)."]}], "thresholds": [{"bond dissociation energy at 0 K": "Mo(NtBu)2H → Mo(NtBu)H + NtBu", "eV": {"ωB97M-V": 4.67, "PBE0-D3(BJ)": 4.63, "r²SCAN-D4": 4.76, "B2GP-PLYP-D3(BJ)": 5.4}, "agreement": "They agree on its sign, and span 0.77 eV (16% of ωB97M-V's).", "of_which_eV": {"zero-point": -0.17, "spin–orbit": 0.01}}, {"dissociative ionisation": "e⁻ + Mo(NtBu)2H → Mo(NtBu)H⁺ + NtBu + 2 e⁻", "eV": {"ωB97M-V": 11.18, "PBE0-D3(BJ)": 11.11, "r²SCAN-D4": 11.23, "B2GP-PLYP-D3(BJ)": 11.83}, "agreement": "They agree on its sign, and span 0.72 eV (6% of ωB97M-V's).", "of_which_eV": {"zero-point": -0.13, "spin–orbit": 0.01}, "dissociation_energy_of_Mo(NtBu)2H⁺_into_these_in_ωB97M-V_eV": 4.55}, {"dissociative ionisation": "e⁻ + Mo(NtBu)2H → Mo(NtBu)H + NtBu⁺ (rearranged) + 2 e⁻", "eV": {"ωB97M-V": 10.68, "PBE0-D3(BJ)": 10.56, "r²SCAN-D4": 10.67, "B2GP-PLYP-D3(BJ)": 11.4}, "agreement": "They agree on its sign, and span 0.84 eV (8% of ωB97M-V's).", "of_which_eV": {"zero-point": -0.17, "spin–orbit": 0.01}, "dissociation_energy_of_Mo(NtBu)2H⁺_into_these_in_ωB97M-V_eV": 4.04}, {"dissociative attachment": "e⁻ + Mo(NtBu)2H → Mo(NtBu)H⁻ + NtBu", "eV": {"ωB97M-V": 3.77, "PBE0-D3(BJ)": 4.0, "r²SCAN-D4": 4.17, "B2GP-PLYP-D3(BJ)": 4.58}, "agreement": "They agree on its sign, and span 0.81 eV (21% of ωB97M-V's).", "of_which_eV": {"zero-point": -0.2, "spin–orbit": -0.01}, "dissociation_energy_of_Mo(NtBu)2H⁻_into_these_in_ωB97M-V_eV": 5.17}, {"dissociative attachment": "e⁻ + Mo(NtBu)2H → Mo(NtBu)H + NtBu⁻", "eV": {"ωB97M-V": 4.39, "PBE0-D3(BJ)": 4.43, "r²SCAN-D4": 4.48, "B2GP-PLYP-D3(BJ)": 5.15}, "agreement": "They agree on its sign, and span 0.76 eV (17% of ωB97M-V's).", "of_which_eV": {"zero-point": -0.25, "spin–orbit": 0.01}, "dissociation_energy_of_Mo(NtBu)2H⁻_into_these_in_ωB97M-V_eV": 5.8}, {"ion pair": "e⁻ + Mo(NtBu)2H → Mo(NtBu)H⁻ + NtBu⁺ (rearranged) + e⁻", "eV": {"ωB97M-V": 9.77, "PBE0-D3(BJ)": 9.92, "r²SCAN-D4": 10.07, "B2GP-PLYP-D3(BJ)": 10.59}, "agreement": "They agree on its sign, and span 0.82 eV (8% of ωB97M-V's).", "of_which_eV": {"zero-point": -0.2, "spin–orbit": -0.01}}]}, {"parts": [{"species": "Mo(NtBu)2", "name": "bis(tert-butylimido)molybdenum", "spins": {"Mo(NtBu)2": "triplet", "Mo(NtBu)2⁺": "doublet", "Mo(NtBu)2⁻": "quartet"}, "in_ωB97M-V_eV": {"adiabatic ionisation energy": 6.25, "adiabatic electron affinity": 1.4}}, {"species": "H", "name": "hydrogen atom", "spins": {"H": "doublet", "H⁺": "singlet", "H⁻": "singlet"}, "in_ωB97M-V_eV": {"adiabatic ionisation energy": 13.45, "adiabatic electron affinity": 0.76}}], "thresholds": [{"bond dissociation energy at 0 K": "Mo(NtBu)2H → Mo(NtBu)2 + H", "eV": {"ωB97M-V": 3.14, "PBE0-D3(BJ)": 3.01, "r²SCAN-D4": 3.08, "B2GP-PLYP-D3(BJ)": 3.19}, "agreement": "They agree on its sign, and span 0.18 eV (6% of ωB97M-V's).", "of_which_eV": {"zero-point": -0.19, "spin–orbit": 0.0}}, {"dissociative ionisation": "e⁻ + Mo(NtBu)2H → Mo(NtBu)2⁺ + H + 2 e⁻", "eV": {"ωB97M-V": 9.39, "PBE0-D3(BJ)": 9.16, "r²SCAN-D4": 9.21, "B2GP-PLYP-D3(BJ)": 9.65}, "agreement": "They agree on its sign, and span 0.49 eV (5% of ωB97M-V's).", "of_which_eV": {"zero-point": -0.17, "spin–orbit": 0.0}, "dissociation_energy_of_Mo(NtBu)2H⁺_into_these_in_ωB97M-V_eV": 2.75}, {"dissociative ionisation": "e⁻ + Mo(NtBu)2H → Mo(NtBu)2 + H⁺ + 2 e⁻", "eV": {"ωB97M-V": 16.59, "PBE0-D3(BJ)": 16.65, "r²SCAN-D4": 16.69, "B2GP-PLYP-D3(BJ)": 16.77}, "agreement": "They agree on its sign, and span 0.18 eV (1% of ωB97M-V's).", "of_which_eV": {"zero-point": -0.19, "spin–orbit": 0.0}, "dissociation_energy_of_Mo(NtBu)2H⁺_into_these_in_ωB97M-V_eV": 9.95}, {"dissociative attachment": "e⁻ + Mo(NtBu)2H → Mo(NtBu)2⁻ + H", "eV": {"ωB97M-V": 1.74, "PBE0-D3(BJ)": 1.71, "r²SCAN-D4": 1.82, "B2GP-PLYP-D3(BJ)": 2.09}, "agreement": "They agree on its sign, and span 0.38 eV (22% of ωB97M-V's).", "of_which_eV": {"zero-point": -0.27, "spin–orbit": 0.0}, "dissociation_energy_of_Mo(NtBu)2H⁻_into_these_in_ωB97M-V_eV": 3.14}, {"dissociative attachment": "e⁻ + Mo(NtBu)2H → Mo(NtBu)2 + H⁻", "eV": {"ωB97M-V": 2.37, "PBE0-D3(BJ)": 2.43, "r²SCAN-D4": 2.41, "B2GP-PLYP-D3(BJ)": 2.68}, "agreement": "They agree on its sign, and span 0.31 eV (13% of ωB97M-V's).", "of_which_eV": {"zero-point": -0.19, "spin–orbit": 0.0}, "dissociation_energy_of_Mo(NtBu)2H⁻_into_these_in_ωB97M-V_eV": 3.78}, {"ion pair": "e⁻ + Mo(NtBu)2H → Mo(NtBu)2⁺ + H⁻ + e⁻", "eV": {"ωB97M-V": 8.62, "PBE0-D3(BJ)": 8.58, "r²SCAN-D4": 8.53, "B2GP-PLYP-D3(BJ)": 9.14}, "agreement": "They agree on its sign, and span 0.61 eV (7% of ωB97M-V's).", "of_which_eV": {"zero-point": -0.17, "spin–orbit": 0.0}}]}], "notes": ["In ωB97M-V the lowest dissociative ionisation here is e⁻ + Mo(NtBu)2H → Mo(NtBu)2⁺ + H + 2 e⁻, at 9.39 eV. It's the lowest in the other methods too.", "In ωB97M-V the lowest dissociative attachment here is e⁻ + Mo(NtBu)2H → Mo(NtBu)2⁻ + H, at 1.74 eV. It's the lowest in the other methods too."]}, "structures": [{"species": "Mo(NtBu)2H", "spin": "doublet", "⟨S²⟩_in_ωB97M-V": 0.76, "in_ωB97X-D3(BJ)": {"parts": [{"part": "Mo", "count": 1, "Hirshfeld_charge_e": 0.57, "Hirshfeld_spin": 0.96}, {"part": "NtBu", "count": 2, "distances_Å": {"Mo–N": 1.722}, "Hirshfeld_charge_e": -0.21, "Hirshfeld_spin": 0.02}, {"part": "H", "count": 1, "distances_Å": {"Mo–H": 1.734}, "Hirshfeld_charge_e": -0.16, "Hirshfeld_spin": 0.01}], "angles_degrees": {"H–Mo–N": [107], "N–Mo–N": [114]}, "zero_point_energy_eV": 7.116, "atoms_Å": "Mo 0.000 0.000 0.000; C 1.856 2.355 -2.303; C 1.925 0.822 -2.315; C 3.385 0.352 -2.257; C 1.234 0.258 -3.563; N 1.258 0.327 -1.129; H 2.339 2.752 -1.397; H 0.809 2.693 -2.307; H 2.365 2.773 -3.187; H 3.434 -0.748 -2.241; H 3.943 0.715 -3.135; H 3.874 0.733 -1.348; H 0.190 0.600 -3.611; H 1.236 -0.842 -3.540; H 1.751 0.592 -4.477; C -2.326 1.962 -2.111; C -2.648 0.573 -1.547; C -3.953 0.616 -0.739; C -2.753 -0.462 -2.675; N -1.587 0.175 -0.645; H -2.196 2.686 -1.293; H -1.395 1.934 -2.696; H -3.140 2.311 -2.767; H -4.168 -0.371 -0.303; H -3.872 1.346 0.081; H -4.798 0.904 -1.385; H -1.806 -0.520 -3.233; H -3.558 -0.191 -3.376; H -2.969 -1.459 -2.262; H 0.152 1.175 1.266"}}, {"species": "Mo(NtBu)2H⁺", "spin": "singlet", "spins_relaxed": ["singlet", "triplet"], "starts_relaxed": {"by the learned potential": 38, "by DFT": 3}, "in_ωB97X-D3(BJ)": {"parts": [{"part": "Mo", "count": 1, "Hirshfeld_charge_e": 0.93}, {"part": "NtBu", "count": 2, "distances_Å": {"Mo–N": 1.691}, "Hirshfeld_charge_e": 0.07}, {"part": "H", "count": 1, "distances_Å": {"Mo–H": 1.667}, "Hirshfeld_charge_e": -0.06}], "angles_degrees": {"H–Mo–N": [92], "N–Mo–N": [109]}, "zero_point_energy_eV": 7.172, "atoms_Å": "Mo 0.000 0.000 0.000; C 1.388 3.407 -1.039; C 1.605 2.045 -1.713; C 3.100 1.737 -1.872; C 0.879 1.949 -3.059; N 1.062 1.029 -0.821; H 1.804 4.197 -1.681; H 0.319 3.611 -0.887; H 1.902 3.451 -0.067; H 3.250 0.744 -2.321; H 3.615 1.770 -0.901; H 3.560 2.488 -2.532; H 0.978 0.940 -3.485; H -0.188 2.187 -2.954; H 1.324 2.668 -3.762; C -2.549 2.586 -1.013; C -2.745 1.067 -1.011; C -2.856 0.503 -2.434; C -3.963 0.670 -0.164; N -1.585 0.435 -0.398; H -2.392 2.966 0.009; H -1.693 2.877 -1.637; H -3.448 3.069 -1.421; H -1.965 0.749 -3.030; H -3.738 0.939 -2.926; H -2.975 -0.590 -2.413; H -4.079 -0.424 -0.134; H -3.867 1.047 0.865; H -4.872 1.103 -0.606; H 0.057 -1.131 -1.224"}}, {"species": "Mo(NtBu)2H⁻", "spin": "triplet", "⟨S²⟩_in_ωB97M-V": 2.02, "spins_relaxed": ["singlet", "triplet"], "electronic_energies_of_other_low_spins_over_this_one_eV": {"singlet": {"ωB97M-V": 0.12, "PBE0-D3(BJ)": 0.18, "r²SCAN-D4": 0.09, "B2GP-PLYP-D3(BJ)": 0.08, "note": "This is a mixture of spins (⟨S²⟩ is 0.60 in ωB97M-V), so the pure singlet's gap may differ much."}}, "starts_relaxed": {"by the learned potential": 68, "by DFT": 6}, "in_ωB97X-D3(BJ)": {"parts": [{"part": "Mo", "count": 1, "Hirshfeld_charge_e": 0.32, "Hirshfeld_spin": 1.9}, {"part": "NtBu", "count": 2, "distances_Å": {"Mo–N": 1.784}, "Hirshfeld_charge_e": -0.54, "Hirshfeld_spin": 0.03}, {"part": "H", "count": 1, "distances_Å": {"Mo–H": 1.784}, "Hirshfeld_charge_e": -0.24, "Hirshfeld_spin": 0.03}], "angles_degrees": {"H–Mo–N": [115], "N–Mo–N": [131]}, "zero_point_energy_eV": 7.001, "atoms_Å": "Mo 0.000 0.000 0.000; C 3.390 0.587 -2.325; C 1.944 0.089 -2.514; C 1.966 -1.349 -3.064; C 1.213 1.005 -3.513; N 1.265 0.112 -1.253; H 3.914 -0.057 -1.601; H 3.380 1.611 -1.919; H 3.952 0.586 -3.277; H 0.933 -1.712 -3.191; H 2.489 -1.409 -4.035; H 2.470 -2.015 -2.345; H 1.175 2.033 -3.117; H 0.176 0.657 -3.644; H 1.714 1.021 -4.499; C -3.512 0.209 -1.618; C -2.990 -0.865 -0.646; C -3.990 -1.037 0.513; C -2.842 -2.202 -1.396; N -1.719 -0.463 -0.122; H -3.602 1.173 -1.094; H -2.795 0.340 -2.444; H -4.498 -0.062 -2.039; H -3.615 -1.796 1.219; H -4.089 -0.087 1.063; H -4.988 -1.346 0.152; H -2.121 -2.085 -2.221; H -3.806 -2.551 -1.809; H -2.448 -2.971 -0.712; H 0.527 0.481 1.635"}}], "notes_on_the_results": {"doubts": ["The double hybrid lies 0.73 eV outside the other functionals' range for e⁻ + Mo(NtBu)2H → Mo(NtBu)H + NtBu⁺ (rearranged) + 2 e⁻ (and over 0.6 eV for 3 more thresholds). Either side may be wrong, as where one determinant describes a species badly.", "The singlet of Mo(NtBu)2H⁻ lies too close to its triplet to be sure of its spin.", "In the reference determinant of B2GP-PLYP-D3(BJ), Mo(NtBu)H⁺ is a mixture of spins (⟨S²⟩ is 2.32, against 2.00 for a pure triplet), which makes B2GP-PLYP-D3(BJ) less sure.", "The methods disagree on the spin of Mo(NtBu)H⁻: the quintet is lower in PBE0-D3(BJ) and r²SCAN-D4, by up to 0.15 eV. The relaxed Mo(NtBu)H⁻ is taken as the triplet in every method.", "In the reference determinant of B2GP-PLYP-D3(BJ), Mo(NtBu)H⁻ is a mixture of spins (⟨S²⟩ is 2.41, against 2.00 for a pure triplet), which makes B2GP-PLYP-D3(BJ) less sure.", "The methods disagree on the spin of Mo(NtBu)2: the singlet is lower in B2GP-PLYP-D3(BJ), by up to 0.08 eV. The relaxed Mo(NtBu)2 is taken as the triplet in every method.", "In the reference determinant of B2GP-PLYP-D3(BJ), Mo(NtBu)2⁺ is a mixture of spins (⟨S²⟩ is 1.30, against 0.75 for a pure doublet), which makes B2GP-PLYP-D3(BJ) less sure.", "In ωB97M-V, Mo(NtBu)2H⁻ at the neutral's structure is a mixture of spins (⟨S²⟩ is 0.38, against 0.00 for a pure singlet), and no energy is corrected for that.", "The run of Mo(NtBu)2H⁻ at the neutral's structure with spin–orbit coupling didn't converge in its own spin, so its values lack that shift.", "In the reference determinant of B2GP-PLYP-D3(BJ), Mo(NtBu)2H at the anion's structure is a mixture of spins (⟨S²⟩ is 1.61, against 0.75 for a pure doublet), which makes B2GP-PLYP-D3(BJ) less sure."]}, "run_times": ["ωB97X-D3(BJ) relaxations of a neutral species, with its vibrations, and its single points in four functionals and with spin–orbit coupling, and its ions at that structure, its Hartree–Fock orbitals and its dipole in small fields, in PySCF, 2 runs (29 to 30 atoms): 2,487 to 3,590 s each on 16 vCPUs (AMD EPYC).", "search over the ions' shapes, conformers and spins, with the learned potential OrbMol-v2, 4 runs (14 to 30 atoms): 90 to 457 s each on 4 vCPUs (AMD EPYC).", "ωB97X-D3(BJ) relaxations of a cation, with its vibrations, and its single points in four functionals and with spin–orbit coupling, in PySCF, 2 runs (29 to 30 atoms): 2,301 to 3,662 s each on 16 vCPUs (AMD EPYC).", "ωB97X-D3(BJ) relaxations of an anion, with its vibrations, and its single points in four functionals and with spin–orbit coupling, in PySCF, 2 runs (29 to 30 atoms): 4,508 to 6,088 s each on 16 vCPUs (AMD EPYC).", "search over shapes, conformers and spins, with the learned potential OrbMol-v2, 2 runs (14 to 16 atoms): 24 to 59 s each on 4 vCPUs (AMD EPYC).", "ωB97X-D3(BJ) relaxations of a neutral species, with its vibrations, and its single points in four functionals and with spin–orbit coupling, and its ions at that structure, its Hartree–Fock orbitals and its dipole in small fields, in PySCF (16 atoms): 1,459 s on 8 vCPUs (AMD EPYC).", "ωB97X-D3(BJ) relaxations of a cation, with its vibrations, and its single points in four functionals and with spin–orbit coupling, in PySCF (16 atoms): 1,084 s on 8 vCPUs (AMD EPYC).", "ωB97X-D3(BJ) relaxations of an anion, with its vibrations, and its single points in four functionals and with spin–orbit coupling, in PySCF (16 atoms): 1,524 s on 8 vCPUs (AMD EPYC).", "ωB97X-D3(BJ) relaxations of a neutral species, with its vibrations, and its single points in four functionals and with spin–orbit coupling, and its ions at that structure, its Hartree–Fock orbitals and its dipole in small fields, in PySCF, 2 runs (1 to 14 atoms): 6 to 732 s each on 4 vCPUs (AMD EPYC).", "ωB97X-D3(BJ) relaxations of a cation, with its vibrations, and its single points in four functionals and with spin–orbit coupling, in PySCF, 2 runs (1 to 14 atoms): 4 to 588 s each on 4 vCPUs (AMD EPYC).", "ωB97X-D3(BJ) relaxations of an anion, with its vibrations, and its single points in four functionals and with spin–orbit coupling, in PySCF, 2 runs (1 to 14 atoms): 4 to 656 s each on 4 vCPUs (AMD EPYC).", "a repeat of two charges' ωB97M-V single points, for the orbital between them, in PySCF (30 atoms): 928 s on 16 vCPUs (AMD EPYC)."]}